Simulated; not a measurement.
{"formula": "Sr4Ag2O", "space_group": "I4/mmm", "property": "electric field gradients and quadrupole couplings", "method": {"name": "r²SCAN", "program": "dft", "known_error": "In our tests on 74 crystals, 83 quadrupole couplings of various elements lay typically 10% from the measured ones, and within 25% four times in five, though small ones can be far off."}, "notes": ["The gradients are for atoms at rest. Vzz is the tensor's principal value of largest size. A coupling is the size of eQVzz/h, for the isotope's tabulated quadrupole moment Q (Stone, IAEA, INDC(NDS)-0833, 2021). A site's number counts its element's sites in the structure's order."], "caution": "Some of these results are doubtful; see the notes after them.", "structure": {"cell": {"a": 4.996, "c": 16.751}, "sites": [["Sr", "4c", 0, 0.5, 0], ["Sr", "4e", 0, 0, 0.1738], ["Ag", "4e", 0, 0, 0.3659], ["O", "2a", 0, 0, 0]], "relaxed_in": "r²SCAN", "starting_structure": "a calculated one from the Alexandria database"}, "values": {"sites": {"Sr1": {"Vzz_1e21_V_per_m2": -13.5, "asymmetry": 0.1, "isotope": "87Sr", "quadrupole_coupling_size_MHz": 99.6, "highest_NQR_line_MHz": 16.6}, "Sr2": {"Vzz_1e21_V_per_m2": 1.29, "asymmetry": 0.0, "isotope": "87Sr", "quadrupole_coupling_size_MHz": 9.48, "highest_NQR_line_MHz": 1.58}, "Ag": {"Vzz_1e21_V_per_m2": 4.33, "asymmetry": 0.0}, "O": {"Vzz_1e21_V_per_m2": 3.87, "asymmetry": 0.0, "Vzz_axis": "along c", "isotope": "17O", "quadrupole_coupling_size_MHz": 2.4, "highest_NQR_line_MHz": 0.719}}}, "ground_state": {"method": "r²SCAN", "program": "dft", "energy_above_hull_meV_per_atom": 80, "magnetic_order": "none"}, "notes_on_the_results": {"notes": ["By Löwdin's projections, O's p orbital along the axis of Vzz holds 1.63 electrons, and the two across it 1.69 each on average. These counts move charge from anions to cations, so they compare only between sites with like neighbours, and to about 0.03 electron. In our tests an imbalance of under 0.2 electron followed the gradient poorly.", "At Sr1, Sr2 and Ag, a coarser mesh of k-points may change the gradient by up to a quarter, or by 0.04 × 10²¹ V/m² where it is small."]}, "run_times": {"this_property": ["r²SCAN single point with electric field gradients (7 atoms, 1,944 k-points): 9 s on 16 vCPUs (AMD EPYC).", "r²SCAN single point with electric field gradients (7 atoms, 972 k-points): 21 s on 4 vCPUs (AMD EPYC).", "r²SCAN single point (7 atoms, 392 k-points): 8 s on 4 vCPUs (AMD EPYC).", "Together these used 4.3 vCPU-minutes."]}}